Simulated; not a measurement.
{"formula": "CdTe", "space_group": "F-43m", "property": "relaxed structure and ground state", "method": {"name": "r²SCAN+D3", "program": "dft", "in_general": "The crystal is relaxed with density functional theory in a plane-wave PAW code, using r²SCAN+D3, with spin. That is r²SCAN, a meta-GGA functional, with the D3(BJ) correction for dispersion forces. DFT starts from a learned potential's guess (PET-MAD or PET-OMat) where that lies near the starting structure, and from the starting structure too where the guess goes far. A few collinear magnetic orders are tried wherever a moment survives, and the relaxation keeps the starting symmetry unless such an order lowers it. All this is at 0 K, for perfectly ordered crystals, without zero-point energy, spin–orbit coupling or a Hubbard U. D3 adds an attraction between pairs of atoms, whose strength goes by their elements and their numbers of neighbours. It is used with Becke–Johnson damping and without its three-body term. D4 has one, but its pair terms differ too, since they depend on charges and have other fitted numbers. In the binding between layers, chains or molecules, that difference outweighed the triples in about half of 38 crystals that we compared. For some elements the pairs' strength can change abruptly with the number of neighbours, which put steps of up to 75 meV per atom in the energies of their measured crystals as we scaled the cells. Such steps turned up with Cr, Mn, Fe, Co, Ni, Ge, Mo, Tc, Ru, Pd, In, Sn, W, Re, Tl and Pb, though seldom with some of them.", "caveats": ["Spin–orbit coupling, which is left out, may narrow this gap. In our tests on 257 tellurides, pooled over methods from PBE and r²SCAN to hybrids and G₀W₀, it took 0.2 eV off the gap in the median, and up to 0.6."]}, "structure": {"cell": {"a": 6.521}, "sites": [["Cd", "4a", 0, 0, 0], ["Te", "4c", 0.25, 0.25, 0.25]], "relaxed_in": "r²SCAN+D3", "starting_structure": "a measured one from the Crystallography Open Database", "before_relaxation": {"space_group": "F-43m", "cell": {"a": 6.48}, "sites": [["Cd", "4a", 0, 0, 0], ["Te", "4c", 0.25, 0.25, 0.25]]}}, "values": {"volume_Å3_per_atom": 34.66, "density_g_per_cm3": 5.75, "formation_energy_eV_per_atom": -0.53, "band_gap_eV": 1.22, "least_direct_gap_eV": 1.22, "magnetic_order": "none"}, "measured": ["Measured at an unlisted temperature: a = 6.480 Å (Wyckoff, Crystal Structures, volume 1, 1963; COD 9008840). The relaxed volume is 1.9% larger."], "notes_on_the_results": {"notes": ["Relaxed CdTe: space group F-43m, 2 atoms in the primitive cell, 34.66 Å³ per atom, 5.75 g/cm³", "Neighbours: Cd has 4 Te at 2.82 Å [CdTe₄ tetrahedron]. Te has 4 Cd at 2.82 Å.", "Formation energy: −0.530 eV per atom, from hcp Cd (space group P6_3/mmc) and trigonal Te (space group P3_121).", "Magnetism: no moments survive from a start with parallel spins.", "Band gap (r²SCAN+D3): 1.22 eV, direct, at Γ. Spin–orbit coupling, which is left out, may narrow this gap. In our tests on 257 tellurides, pooled over methods from PBE and r²SCAN to hybrids and G₀W₀, it took 0.2 eV off the gap in the median, and up to 0.6."]}, "run_times": {"this_calculation": ["r²SCAN+D3 single point, 2 runs (2 atoms): 2 s (8×8×8 k-mesh) and 7 s (5×5×5 k-mesh, spin-polarised) on 4 vCPUs (Intel Xeon).", "r²SCAN+D3 relaxation (2 atoms, 5×5×5 k-mesh, 5 steps): 5 s on 4 vCPUs (Intel Xeon).", "r²SCAN+D3 single point with band energies, 2 runs (2 atoms, 5×5×5 k-mesh): 1 s (bands at 2 k-points) and 2 s (bands at 47 k-points) on 4 vCPUs (Intel Xeon).", "s-dftd3, D3 dispersion energies at several volumes (2 atoms): 1 s on 4 vCPUs (AMD EPYC).", "Together these used 72 vCPU-seconds."]}}